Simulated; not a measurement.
{"material": "amorphous Ti₀.₇Nb₀.₃O₂.₁₅ on GaAs", "family": "amorphous insulators on silicon, germanium and other cubic channels", "design": {"channel": "GaAs", "host": "Ti", "guest": "Nb", "share": 0.3, "nitrogen": 0}, "what": "one cell of amorphous Ti₀.₇Nb₀.₃O₂.₁₅", "formula": "Nb10Ti23O71", "method": "Quenched from the melt with the learned potential PET-MAD, which also gave the vibrations, and relaxed with its cell in r²SCAN (our DFT code). The gap with vibrations is from one snapshot, so its difference from the gap at rest is noisy. A gap is at Γ. It passes over one filled level for every 20 anions, and up to as many empty ones that are spread over fewer than ten atoms. The optical permittivity is from r²SCAN in VASP.", "check_against_measurements": {"summary": "This method failed its check, against internal photoemission from one group on 12 channels and photoemission from seven groups on silicon. Between channels, a change in the insulator's conduction edge over the channel's valence edge was 0.68 eV off (root mean square), where 0.5 was allowed and predicting no change gives 0.70. A change of insulator was 0.69 eV off for electrons, against 0.64, and 0.87 for holes, against 0.92. Without silica, both were about twice as far off as predicting no change. Against internal photoemission, the conduction edges of insulators other than silica lay 0.5 eV too low on silicon, on average, and 0.5 eV too high on germanium. Barriers for holes were 0.7 eV too high on average, and Al₂O₃'s and HfO₂'s on silicon 0.9 to 2.3 eV too high. Nine of the alloy channels weren't compared, SiGe among them. The channel's gap, which the barrier for electrons subtracts, is unchecked, as are the density, the permittivity and the bonds.", "properties": {}}, "caveats": ["By our own rule, a cell is partly crystallised if its cations' strongest Bragg peak is over half a perfect crystal's. Glassy ones have 0.15 to 0.4 of it, and some lie between.", "The hybrid's gaps of these glasses can miss those of real films by about 2 eV either way. Silica's is 9.9 eV against a measured 8.9 (Afanas'ev and Stesmans, 2000)."], "quench_ps": 14.1, "partly_crystallised": false, "density_g_cm3": 3.62, "optical_permittivity_zz": 4.573, "gap_ev": {"r2scan": 3.43, "hse06": 4.553, "dielectric_dependent_pbe0": 5.023, "dielectric_dependent_pbe0_with_vibrations": 4.687}, "cations": {"Nb": {"anions_around": 5.7, "median_bond_angstrom": 1.981}, "Ti": {"anions_around": 5.174, "median_bond_angstrom": 1.894}}, "largest_force_left_ev_angstrom": 0.023, "structure_from_learned_potential": {"lattice_angstrom": [[11.495, 0.0, 0.0], [0.0, 11.495, 0.0], [0.0, 0.0, 11.495]], "sites_fractional": [["O", 0.4734, 0.9429, 0.8921], ["Nb", 0.5184, 0.2437, 0.4273], ["Ti", 0.6118, 0.4799, 0.0089], ["Ti", 0.02, 0.1706, 0.3161], ["O", 0.0232, 0.8915, 0.5743], ["O", 0.428, 0.4844, 0.8019], ["O", 0.9942, 0.5744, 0.1538], ["Ti", 0.7519, 0.0811, 0.4086], ["Nb", 0.6938, 0.4597, 0.2757], ["Ti", 0.5926, 0.7152, 0.433], ["O", 0.7609, 0.3251, 0.7045], ["O", 0.1102, 0.6987, 0.2953], ["Ti", 0.9047, 0.687, 0.8009], ["Ti", 0.2753, 0.1807, 0.608], ["O", 0.602, 0.1263, 0.3235], ["O", 0.3526, 0.9769, 0.2837], ["O", 0.5465, 0.8397, 0.3585], ["O", 0.8418, 0.7984, 0.7033], ["Ti", 0.9448, 0.6729, 0.2858], ["O", 0.5459, 0.7312, 0.776], ["Ti", 0.6135, 0.055, 0.1734], ["Nb", 0.4364, 0.8521, 0.2198], ["O", 0.9391, 0.7757, 0.4173], ["O", 0.7747, 0.3244, 0.9572], ["O", 0.2357, 0.8505, 0.4455], ["O", 0.658, 0.5016, 0.852], ["O", 0.2429, 0.0706, 0.0772], ["O", 0.2209, 0.4544, 0.3008], ["O", 0.7894, 0.9748, 0.5186], ["Ti", 0.7249, 0.4783, 0.7136], ["O", 0.5932, 0.0016, 0.6927], ["O", 0.8595, 0.5336, 0.3146], ["Ti", 0.8658, 0.0039, 0.8847], ["O", 0.9085, 0.1528, 0.944], ["O", 0.4163, 0.1571, 0.5335], ["O", 0.2187, 0.9295, 0.8597], ["O", 0.0308, 0.91, 0.2525], ["Ti", 0.8428, 0.2296, 0.0757], ["O", 0.6399, 0.3617, 0.393], ["O", 0.3537, 0.8624, 0.0743], ["O", 0.7207, 0.1335, 0.0873], ["O", 0.225, 0.4156, 0.9446], ["Ti", 0.1164, 0.9279, 0.7159], ["O", 0.287, 0.5627, 0.1284], ["O", 0.5973, 0.4082, 0.1601], ["O", 0.988, 0.9792, 0.7906], ["Nb", 0.0832, 0.8911, 0.4146], ["O", 0.9082, 0.94, 0.0251], ["O", 0.95, 0.123, 0.1816], ["Nb", 0.348, 0.5226, 0.9917], ["O", 0.5785, 0.9016, 0.147], ["O", 0.7699, 0.9906, 0.2686], ["Ti", 0.6529, 0.1454, 0.6863], ["O", 0.8179, 0.3416, 0.2016], ["O", 0.4069, 0.235, 0.2952], ["O", 0.3648, 0.1492, 0.9015], ["O", 0.7205, 0.93, 0.8816], ["O", 0.471, 0.1035, 0.1223], ["O", 0.7264, 0.7417, 0.5051], ["Ti", 0.2431, 0.6175, 0.2873], ["O", 0.4696, 0.7077, 0.5435], ["O", 0.5475, 0.2388, 0.7698], ["O", 0.8221, 0.7273, 0.9282], ["O", 0.8535, 0.565, 0.7104], ["O", 0.964, 0.5639, 0.931], ["Ti", 0.8692, 0.6378, 0.0487], ["Ti", 0.5915, 0.8906, 0.8086], ["Ti", 0.9599, 0.421, 0.2065], ["Ti", 0.8491, 0.2648, 0.8309], ["O", 0.7466, 0.5484, 0.0861], ["O", 0.6026, 0.5267, 0.6174], ["Nb", 0.4847, 0.6, 0.7046], ["O", 0.0283, 0.331, 0.316], ["O", 0.2882, 0.6582, 0.9089], ["Nb", 0.1935, 0.6635, 0.7778], ["O", 0.3195, 0.6172, 0.6653], ["Nb", 0.4136, 0.2878, 0.8444], ["O", 0.8774, 0.1673, 0.3981], ["O", 0.8685, 0.7571, 0.1753], ["O", 0.1186, 0.5273, 0.7738], ["Nb", 0.2695, 0.3209, 0.3692], ["O", 0.9921, 0.3332, 0.8194], ["O", 0.7884, 0.1187, 0.7677], ["Ti", 0.3282, 0.1107, 0.2021], ["O", 0.1921, 0.2682, 0.5041], ["O", 0.1959, 0.0536, 0.6592], ["O", 0.0845, 0.0522, 0.4133], ["O", 0.6517, 0.1744, 0.5279], ["O", 0.4098, 0.3699, 0.4533], ["O", 0.2582, 0.6151, 0.4495], ["Ti", 0.3077, 0.7302, 0.5351], ["O", 0.3042, 0.2863, 0.7203], ["O", 0.9983, 0.3603, 0.0617], ["O", 0.217, 0.7966, 0.6619], ["Ti", 0.8493, 0.8338, 0.5512], ["Ti", 0.0608, 0.4316, 0.9173], ["Nb", 0.3261, 0.9835, 0.9601], ["O", 0.2002, 0.1951, 0.2744], ["O", 0.6214, 0.5967, 0.3258], ["O", 0.5067, 0.5898, 0.0205], ["O", 0.0547, 0.7552, 0.8007], ["O", 0.4579, 0.3764, 0.9841], ["O", 0.3749, 0.7102, 0.2709], ["Ti", 0.9003, 0.9467, 0.1783]]}, "structure_after_r2scan": {"lattice_angstrom": [[10.797, -0.12, 0.197], [-0.12, 11.442, -0.458], [0.197, -0.458, 11.777]], "sites_fractional": [["O", 0.4753, 0.9309, 0.8743], ["Nb", 0.5157, 0.2531, 0.4315], ["Ti", 0.614, 0.429, 0.0158], ["Ti", 0.0595, 0.1631, 0.3612], ["O", 0.0135, 0.895, 0.5735], ["O", 0.4294, 0.4856, 0.7915], ["O", 0.0654, 0.5646, 0.2187], ["Ti", 0.7554, 0.0956, 0.4145], ["Nb", 0.6882, 0.4635, 0.2694], ["Ti", 0.5734, 0.725, 0.4164], ["O", 0.7787, 0.2974, 0.6908], ["O", 0.1223, 0.7633, 0.285], ["Ti", 0.8614, 0.7058, 0.7804], ["Ti", 0.2438, 0.1571, 0.5753], ["O", 0.6142, 0.1378, 0.3224], ["O", 0.3391, 0.9806, 0.2713], ["O", 0.5266, 0.8539, 0.3585], ["O", 0.7911, 0.8134, 0.6936], ["Ti", 0.9578, 0.6883, 0.2805], ["O", 0.5532, 0.7213, 0.7519], ["Ti", 0.6384, 0.0497, 0.1762], ["Nb", 0.4351, 0.853, 0.2122], ["O", 0.9346, 0.7944, 0.4084], ["O", 0.7448, 0.3065, 0.0071], ["O", 0.2491, 0.8453, 0.4618], ["O", 0.7051, 0.4358, 0.8593], ["O", 0.2495, 0.0626, 0.0704], ["O", 0.2858, 0.4609, 0.2698], ["O", 0.7819, 0.9911, 0.52], ["Ti", 0.7341, 0.4494, 0.7085], ["O", 0.6044, 0.9955, 0.6894], ["O", 0.8604, 0.5477, 0.3091], ["Ti", 0.8657, 0.0214, 0.9159], ["O", 0.9262, 0.1822, 0.9443], ["O", 0.3962, 0.1487, 0.5115], ["O", 0.2091, 0.8801, 0.8547], ["O", 0.038, 0.9869, 0.2907], ["Ti", 0.8777, 0.2423, 0.0899], ["O", 0.6325, 0.3788, 0.3931], ["O", 0.3579, 0.8588, 0.0645], ["O", 0.7718, 0.0933, 0.0882], ["O", 0.2414, 0.3871, 0.9221], ["Ti", 0.1022, 0.9224, 0.7154], ["O", 0.2644, 0.5716, 0.087], ["O", 0.579, 0.3926, 0.1653], ["O", 0.9716, 0.9864, 0.7983], ["Nb", 0.0978, 0.8915, 0.4155], ["O", 0.9457, 0.9507, 0.0298], ["O", 0.9717, 0.1578, 0.1928], ["Nb", 0.3664, 0.5299, 0.9627], ["O", 0.5923, 0.8944, 0.1493], ["O", 0.781, 0.9959, 0.2774], ["Ti", 0.6491, 0.1516, 0.6889], ["O", 0.8215, 0.3417, 0.2234], ["O", 0.4132, 0.2451, 0.2973], ["O", 0.3365, 0.1287, 0.883], ["O", 0.7271, 0.9252, 0.892], ["O", 0.4959, 0.1048, 0.1214], ["O", 0.7133, 0.7508, 0.4883], ["Ti", 0.2325, 0.6138, 0.2505], ["O", 0.4552, 0.6774, 0.5264], ["O", 0.5245, 0.236, 0.7515], ["O", 0.7792, 0.6937, 0.9146], ["O", 0.8521, 0.5642, 0.7], ["O", 0.9805, 0.5711, 0.9962], ["Ti", 0.8418, 0.6426, 0.0422], ["Ti", 0.6138, 0.8845, 0.7896], ["Ti", 0.9771, 0.4259, 0.2397], ["Ti", 0.8149, 0.2826, 0.8578], ["O", 0.7429, 0.5326, 0.1008], ["O", 0.6053, 0.4944, 0.6233], ["Nb", 0.4762, 0.5906, 0.685], ["O", 0.0664, 0.3529, 0.3342], ["O", 0.3228, 0.6723, 0.8894], ["Nb", 0.1901, 0.6835, 0.7906], ["O", 0.2963, 0.6045, 0.6604], ["Nb", 0.3652, 0.2712, 0.8334], ["O", 0.897, 0.1781, 0.416], ["O", 0.8842, 0.748, 0.1659], ["O", 0.1233, 0.5429, 0.8187], ["Nb", 0.2662, 0.3388, 0.3605], ["O", 0.9663, 0.3645, 0.8441], ["O", 0.7544, 0.1342, 0.8132], ["Ti", 0.3397, 0.1112, 0.1912], ["O", 0.1644, 0.2631, 0.4826], ["O", 0.1988, 0.0364, 0.6705], ["O", 0.1348, 0.0587, 0.4604], ["O", 0.6432, 0.1845, 0.528], ["O", 0.3921, 0.3745, 0.4713], ["O", 0.2115, 0.6121, 0.4226], ["Ti", 0.2807, 0.7026, 0.5282], ["O", 0.2742, 0.2637, 0.7012], ["O", 0.008, 0.364, 0.0844], ["O", 0.1852, 0.777, 0.6545], ["Ti", 0.8348, 0.8503, 0.5458], ["Ti", 0.0677, 0.44, 0.9369], ["Nb", 0.3232, 0.9597, 0.9489], ["O", 0.204, 0.1948, 0.2672], ["O", 0.6099, 0.6067, 0.3089], ["O", 0.5214, 0.5706, 0.0159], ["O", 0.0192, 0.7509, 0.8024], ["O", 0.4654, 0.3625, 0.9599], ["O", 0.3758, 0.7047, 0.2467], ["Ti", 0.9215, 0.0048, 0.1773]]}, "run_times": ["r²SCAN and HSE06 on the channel's crystal in our DFT code (8 atoms): 46 s on 16 vCPUs (Intel Xeon).", "melt, quench and vibrations of the glass with PET-MAD, 6 runs (104 atoms): 1,478 to 1,916 s each on 4 vCPUs (AMD EPYC).", "r²SCAN relaxation of the glass in our DFT code, 6 runs (104 atoms): 357 to 1,342 s each on 16 vCPUs (AMD EPYC, Intel Xeon).", "levels of the glass in our DFT code, once with HSE06 and twice with dielectric-dependent PBE0, 6 runs (104 atoms): 288 to 648 s each on 16 vCPUs (AMD EPYC).", "melt and quench of the insulator on the channel with PET-MAD, 10 runs (226 atoms): 824 to 3,261 s each on 16 vCPUs (AMD EPYC).", "r²SCAN relaxation of the stack in our DFT code, 10 runs (226 atoms): 227 to 1,166 s each on 16 vCPUs (AMD EPYC, Intel Xeon)."]}